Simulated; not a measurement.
{"formula": "Nb3Te4", "space_group": "P6_3/m", "property": "lattice thermal conductivity", "of": {"temperature_K": 600}, "method": {"name": "the phonons' Boltzmann equation with three-phonon, four-phonon and isotope scattering but none by electrons, and wave-like tunnelling between branches, on forces from r²SCAN+rVV10", "program": "The DFT code, phono3py 4.13 and FourPhonon 1.3, with our own scripts for the force constants", "known_error": "In our test on six metals, against the lattice's part in published calculations that have the electrons' scattering, three came within 15% and three were about 2 to 4 times too high, and four carbides and nitrides that we checked for their high values were 4 to 9 times too high."}, "notes": ["The conductivity is a mean over directions, for the perfect lattice as it is at 0 K, whether or not that survives to this temperature.", "The force constants were fitted to the forces in 86 randomly displaced supercells, without the long-range forces of Born charges, which need a gap.", "The strongest bonds set the cubic forces' share, which says little of a loosely held atom.", "The carriers' medians are weighted by the heat that each mode carries, and that of the free path needn't be the product of the other two. These medians follow whichever modes still carry the heat, so more scattering can raise them.", "The carriers' speed along a direction is only its part that way, and the figures that name no direction are of the mean.", "Branches are counted from the lowest at each wavevector.", "The phonons' mesh has 425 wavevectors, and a listed mode's share of the heat is that of all its equivalent wavevectors together. The modes nearest Γ also stand for the longer waves that the mesh misses, so their shares, and those of the lowest frequencies, depend on the mesh.", "Tunnelling between branches is in the conductivity, and is left out of the shares of the heat and of the medians. Tunnelling isn't calculated again for any figure in grains, with one isotope or without four-phonon scattering.", "The grains' walls are taken to scatter every phonon.", "The heat capacity and the diffusivity too are the vibrations' alone.", "The supercells' electrons are smeared by 0.2 eV, which weakens any anomaly that comes from the Fermi surface.", "Wavevectors q are in the reciprocal axes of the conventional cell.", "The values leave out spin–orbit coupling."], "caution": "Some of these results are doubtful; see the notes after them.", "structure": {"cell": {"a": 10.734, "c": 3.649}, "sites": [["Nb", "6h", 0.4889, 0.1018, 0.25], ["Te", "2c", "1/3", "2/3", 0.25], ["Te", "6h", 0.337, 0.2723, 0.25]], "relaxed_in": "r²SCAN+rVV10", "starting_structure": "a measured one from the Crystallography Open Database"}, "values": {"conductivity_W_per_m_K": 1.6, "conductivity_by_axis_W_per_m_K": {"a": 1.1, "b": 1.1, "c": 2.4}, "isotopically_pure_conductivity_W_per_m_K": 1.6, "conductivity_in_100_nm_grains_W_per_m_K": 1.2, "lattice_thermal_diffusivity_mm2_per_s": 1.0, "isochoric_heat_capacity_MJ_per_m3_K": 1.57, "heat_carriers": {"median_free_path_nm": 18, "median_speed_km_per_s": 2.0, "median_lifetime_ps": 9.0, "percent_of_heat_capacity_that_carries_half_the_heat": 1.0}, "heat_carriers_along_the_best_direction": {"median_speed_km_per_s": 1.7, "median_lifetime_ps": 6.0, "percent_of_heat_capacity_that_carries_half_the_heat": 1.3}, "heat_carriers_along_the_worst_direction": {"median_speed_km_per_s": 1.6, "median_lifetime_ps": 11, "percent_of_heat_capacity_that_carries_half_the_heat": 0.31}, "frequency_below_which_heat_is_carried_cm-1": {"50%": 38, "90%": 100}, "percent_of_heat_by_frequency_cm-1": {"0 to 20": 12, "20 to 40": 40, "40 to 60": 17, "60 to 80": 15, "80 to 100": 6, "100 to 120": 4, "120 to 140": 2, "over 140": 3}, "percent_of_heat_by_branch": {"1": 25, "2": 22, "3": 21, "4": 9, "5": 4, "6": 4, "7 to 42": 16}, "modes_that_carry_the_most_heat": [{"branch": 1, "at": "q = (1/5, 0, 1/17)", "equivalent_wavevectors": 12, "frequency_cm-1": 18, "speed_km_per_s": 2.2, "lifetime_ps": 34, "percent_of_heat": 6.0}, {"branch": 3, "at": "q = (1/5, 0, 0)", "equivalent_wavevectors": 6, "frequency_cm-1": 26, "speed_km_per_s": 3.5, "lifetime_ps": 22, "percent_of_heat": 5.8}, {"branch": 3, "at": "q = (1/5, 0, 1/17)", "equivalent_wavevectors": 12, "frequency_cm-1": 38, "speed_km_per_s": 3.9, "lifetime_ps": 10, "percent_of_heat": 5.7}, {"branch": 3, "at": "q = (0, 0, 1/17)", "equivalent_wavevectors": 2, "frequency_cm-1": 23, "speed_km_per_s": 4.2, "lifetime_ps": 40, "percent_of_heat": 3.9}, {"branch": 2, "at": "q = (1/5, 0, 0)", "equivalent_wavevectors": 6, "frequency_cm-1": 20, "speed_km_per_s": 2.7, "lifetime_ps": 22, "percent_of_heat": 3.7}, {"branch": 2, "at": "q = (1/5, 0, 1/17)", "equivalent_wavevectors": 12, "frequency_cm-1": 21, "speed_km_per_s": 2.4, "lifetime_ps": 19, "percent_of_heat": 3.7}, {"branch": 1, "at": "q = (1/5, 0, 0)", "equivalent_wavevectors": 6, "frequency_cm-1": 15, "speed_km_per_s": 1.9, "lifetime_ps": 35, "percent_of_heat": 2.9}, {"branch": 1, "at": "q = (1/5, 0, 2/17)", "equivalent_wavevectors": 12, "frequency_cm-1": 27, "speed_km_per_s": 2.4, "lifetime_ps": 14, "percent_of_heat": 2.2}], "heat_capacity_weighted_anharmonic_linewidth_percent_of_frequency": 2.9, "cubic_forces_at_classical_thermal_displacements_percent_of_harmonic": 23, "four_phonon_percent_of_heat_carrying_phonons_scattering": 5, "tunnelling_percent_of_conductivity": 9}, "ground_state": {"method": "r²SCAN+rVV10", "program": "dft", "energy_above_hull_meV_per_atom": 0, "magnetic_order": "none"}, "notes_on_the_results": {"notes": ["Its phonons live so long that scattering by electrons, which is left out, may well dominate. So the conductivity may be several times too high, and fall too fast with temperature.", "In r²SCAN+rVV10 the crystal has no gap, or one of under 0.1 eV. Heat that electrons carry, which is most of a good metal's, is left out, and so is their scattering of phonons. In our test, InAs, InSb and black phosphorus, whose calculated gaps are under 0.1 eV, came within 13% of their measured conductivities. Cu, TiC and θ-TaN came within 15% of the lattice's part in published calculations that have that scattering, but W was 4 times as high. Al was about 2 to 3.5 times as high as published even without it. TiN, HfN, TaC and NbC, which were checked for their high values, were 4 to 9 times as high as published lattice parts.", "The conductivity would be 5% higher without four-phonon scattering, and unchanged in the relaxation-time approximation.", "Our own correction for the longest sound waves, which phono3py's mesh samples poorly, gives 12% of the conductivity.", "A separate calculation of its harmonic spectrum, by frozen waves, found no imaginary mode at its own wavevectors.", "The remaining notes are on the crystal's structure and ground state.", "Learned potentials relaxed some other structures of this formula and put them higher, and DFT didn't calculate them, so one may still be lower."]}, "run_times": {"this_property": ["Drawing of randomly displaced supercells: 2 s on 4 vCPUs (AMD EPYC).", "r²SCAN+rVV10 single point, 90 runs: from 23 s (42 atoms, 21 k-points) to 2.7 min (70 atoms, 32 k-points) on 16 vCPUs, summing to 92 min.", "phono3py and FourPhonon, phonon Boltzmann transport with three-phonon scattering and randomly sampled four-phonon processes, after a fit of force constants to given forces (14 atoms, 425 three-phonon q-points): 2.2 min on 16 vCPUs (AMD EPYC).", "Together these used 25 vCPU-hours."]}}